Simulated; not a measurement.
{"formula": "SrCoF6", "space_group": "C2/m", "property": "band gap and magnetic moments under pressure", "method": {"name": "r²SCAN+U (U = 2.3 eV on Co), from cells of slightly less and more volume with the shape and atoms relaxed, at 0 K", "program": "dft", "known_error": "In our tests of r²SCAN on nine mostly stiff crystals without moments, the gap's dE/d ln V was on average 1.0 eV from the measured one and its dE/dP 7 meV per GPa, though a soft crystal's error per GPa can be many times that, and those tests say nothing of a magnet's slopes."}, "notes": ["The remaining notes are on the crystal's structure and ground state.", "In our tests on five chlorides and bromides, the gap in r²SCAN with a U was up to 1.5 eV too narrow. We have tested no fluoride, whose gap may be several eV too narrow.", "r²SCAN+U can choose the wrong magnetic order, or give one to a crystal that really has none.", "With a U, an order of the d orbitals can distort a crystal far more than it really does."], "caution": "Some of these results are doubtful; see the notes after them.", "structure": {"cell": {"a": 6.077, "b": 7.145, "c": 4.614, "beta": 104.02}, "sites": [["Sr", "2a", 0, 0, 0], ["Co", "2d", 0, 0.5, 0.5], ["F", "4i", 0.2224, 0, 0.5705], ["F", "8j", 0.1037, 0.3272, 0.7767]], "relaxed_in": "r²SCAN+U (U = 2.3 eV on Co)", "starting_structure": "a calculated one, made by putting other elements into a structure from the Materials Project or the Crystallography Open Database and relaxing it with the learned potential PET-OMat"}, "values": {"gap_slope_with_pressure_meV_per_GPa": null, "gap_slope_with_log_volume_eV": null, "least_direct_gap_slope_with_log_volume_eV": null, "log_moment_slope_with_log_volume": null, "hydrostatic_bulk_modulus_GPa": null}, "ground_state": {"method": "r²SCAN+U", "program": "dft", "energy_above_hull_meV_per_atom": 0, "band_gap_eV": 2.06, "magnetic_order": "antiferromagnetic"}, "notes_on_the_results": {"notes": ["Under pressure the cell's shape doesn't follow smoothly, so the numbers that follow may be far off, and don't count as results. With 2% less and more volume (steps of 0.02 in ln V), and the shape and atoms relaxed, in the same magnetic order, the pressure changes by +0.30 and −1.58 GPa, which is a bulk modulus of 46.9 GPa. Each 1% of volume changes a by 0.26%, b by 0.48% and c by 0.32%, and the angles too. The r²SCAN+U gap changes by 0 meV when squeezed and by +36 meV when stretched. Those make no single slope. The squeezed side alone gives a dE/d ln V of 0.00 eV and the stretched side 1.78, and neither counts as a result. The least direct gap changes by +33 meV when squeezed and by +36 meV when stretched. Those make no single slope. The squeezed side alone gives a dE/d ln V of −1.64 eV and the stretched side 1.78, and neither counts as a result. The integral of the spin density's size, which is 0.16 μB per atom, changes by +0.20% when squeezed and by +0.76% when stretched. Those make no single slope, as where the spin state changes. The squeezed side alone gives a d ln m/d ln V of −0.10 and the stretched side 0.38, and neither counts as a result.", "Its elastic constants didn't settle whether the structure is mechanically stable, and these results are for it with its symmetry kept.", "The remaining notes are on the crystal's structure and ground state.", "The crystal's structure is within 0.1 Å of space group R-3m.", "The crystal's relaxation began in space group R-3m with 8 atoms in the primitive cell, and didn't keep that symmetry."]}, "run_times": {"this_property": ["r²SCAN+U relaxation in a fixed cell, 11 runs (16 atoms, 192 k-points, spin-polarised): from 23 s (1 step) to 97 s (9 steps) on 16 vCPUs (AMD EPYC), summing to 11 min.", "r²SCAN+U single point with band energies, 3 runs (16 atoms, 192 k-points, spin-polarised): from 22 s (bands at 81 k-points) to 29 s (bands at 74 k-points) on 16 vCPUs (AMD EPYC), summing to 76 s.", "Together these used 3.3 vCPU-hours."]}}